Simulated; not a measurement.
{"formula": "C8H8O2", "space_group": "P2_1/c", "property": "Bader charges", "method": {"name": "r²SCAN+rVV10, with Bader's analysis of the density", "program": "our DFT code", "known_error": "In our tests on over 100 crystals, our DFT code's and VASP's mean charges of an element differed by 0.01 e in the median, and by about 0.3 e at most, in perchlorates, where our DFT code's match a calculation with all the electrons."}, "notes": ["Sites are numbered by element in the order of the structure's list, and are given only where an element's atoms differ by 0.05 e or more.", "A Bader charge is not an oxidation state: in a salt it's usually smaller, and in an alloy it also counts how the atoms share the space.", "Our own script averages the atoms' charges, and gives any maximum of the density on a bond between two like atoms of a non-metal or metalloid to those atoms.", "The remaining notes are on the crystal's structure and ground state.", "In a crystal of molecules, the gap in r²SCAN+rVV10 was typically 35 to 45% narrower than by G₀W₀ in our tests."], "structure": {"cell": {"a": 7.35, "b": 8.375, "c": 10.634, "beta": 93.59}, "sites": [["C", "4e", 0.1128, 0.1724, 0.3382], ["C", "4e", 0.1567, 0.0202, 0.3786], ["C", "4e", 0.1624, 0.1965, 0.9147], ["C", "4e", 0.2496, 0.5066, 0.996], ["C", "4e", 0.2574, 0.2208, 0.0315], ["C", "4e", 0.2855, 0.6715, 0.0369], ["C", "4e", 0.2988, 0.1256, 0.5715], ["C", "4e", 0.3763, 0.7026, 0.1647], ["H", "4e", 0.0399, 0.1925, 0.2479], ["H", "4e", 0.1162, 0.581, 0.8201], ["H", "4e", 0.1652, 0.5343, 0.4275], ["H", "4e", 0.2953, 0.1187, 0.0902], ["H", "4e", 0.2977, 0.6513, 0.2387], ["H", "4e", 0.3692, 0.1085, 0.6631], ["H", "4e", 0.3891, 0.6691, 0.6791], ["H", "4e", 0.5117, 0.6478, 0.1725], ["O", "4e", 0.1147, 0.0512, 0.872], ["O", "4e", 0.24, 0.7164, 0.4665]], "relaxed_in": "r²SCAN+rVV10", "starting_structure": "a measured one from the Crystallography Open Database"}, "values": {"mean_charges_e": {"C": 0.17, "H": 0.14, "O": -1.23}, "charges_of_unlike_sites_e": {"C1": -0.02, "C2": -0.03, "C3": 0.58, "C4": -0.02, "C5": -0.02, "C6": 0.98, "C7": -0.04, "C8": -0.07, "H1": 0.08, "H2": 0.09, "H3": 0.65, "H4": 0.06, "H5": 0.08, "H6": 0.06, "H7": 0.03, "H8": 0.05}, "mean_basin_volumes_Å3": {"C": 9.8, "H": 5.9, "O": 17.3}}, "ground_state": {"method": "r²SCAN+rVV10", "program": "our DFT code", "energy_above_hull_meV_per_atom": 169, "magnetic_order": "none"}, "notes_on_the_results": {"notes": ["The remaining notes are on the crystal's structure and ground state.", "Its volume ends 5% smaller than in the measured structure from which it began. The calculation leaves out thermal and zero-point expansion."]}, "run_times": {"this_property": ["Our DFT code, r²SCAN+rVV10 single point with Bader charges (72 atoms, 60 k-points): 36 s on 16 vCPUs (Intel Xeon)."]}}